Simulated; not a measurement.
{"material": "amorphous Ge₃₇Te₅₆Se₇", "nominal_atomic_percent": {"Ge": 37.0, "Se": 7.0, "Te": 56.0}, "how_its_cells_were_made": "A learned potential (a NEP) cooled 6 melts of about 100 atoms (starting temperature 1200 K) at 0.7 K/ps, under 0.3 GPa, and another, PET-MAD, annealed them. VASP, in r²SCAN+rVV10 without spin, then relaxed each glass's atoms and volume at 0 K. The melts were cooled under a load, which was chosen to bring six trial glasses near their measured densities. So fast a quench leaves more disorder than a real glass has, and the composition may really crystallise or unmix.", "cell": "Number 1 of 6. One cell's values scatter about the glass's.", "atoms_in_the_cell": {"Ge": 37, "Se": 7, "Te": 56}, "structure": {"method": "A learned potential's quench, last relaxed in r²SCAN+rVV10 by our DFT code.", "cubic_cell_side_angstrom": 14.807, "positions_angstrom": {"Ge": [[5.63, 1.08, 5.79], [11.8, 11.57, 0.0], [6.91, 3.69, 13.41], [5.74, 14.77, 12.56], [14.67, 13.71, 9.6], [4.45, 12.61, 0.81], [9.17, 0.81, 13.47], [5.63, 12.62, 9.55], [9.12, 7.84, 4.03], [9.03, 11.53, 9.35], [11.89, 4.41, 12.57], [10.76, 0.23, 3.93], [12.33, 13.1, 4.32], [11.47, 11.7, 10.55], [5.8, 5.29, 2.5], [0.24, 4.56, 7.59], [3.02, 1.73, 9.44], [0.96, 3.26, 2.06], [4.62, 6.87, 13.56], [6.12, 9.43, 2.19], [9.18, 11.46, 3.39], [10.76, 5.53, 6.81], [6.98, 4.55, 5.51], [12.79, 3.85, 3.91], [2.97, 4.68, 5.07], [11.0, 7.96, 9.76], [14.48, 2.44, 11.23], [0.47, 0.12, 3.13], [1.89, 8.55, 12.03], [11.92, 13.84, 11.83], [2.27, 5.18, 10.79], [13.3, 9.69, 3.43], [4.49, 8.38, 10.18], [1.99, 10.69, 2.47], [13.74, 10.52, 10.54], [2.87, 0.01, 4.03], [0.16, 6.46, 3.29]], "Se": [[2.11, 6.57, 13.31], [6.95, 11.05, 10.78], [8.21, 2.39, 0.2], [3.98, 9.78, 12.11], [8.5, 6.33, 6.2], [0.24, 8.6, 1.98], [13.47, 2.94, 13.79]], "Te": [[13.48, 12.16, 2.09], [11.9, 3.14, 6.46], [8.66, 13.96, 2.72], [14.38, 5.09, 10.26], [0.42, 2.49, 4.56], [5.55, 9.1, 7.86], [4.28, 12.62, 3.44], [10.0, 2.57, 11.73], [3.87, 13.52, 11.25], [9.78, 1.15, 6.17], [2.26, 2.62, 11.95], [3.43, 0.01, 6.67], [6.64, 11.21, 0.37], [11.11, 6.21, 3.21], [9.03, 8.98, 8.5], [10.58, 5.41, 9.4], [4.78, 4.29, 14.69], [12.32, 13.14, 8.48], [14.6, 13.14, 5.68], [14.5, 14.05, 12.17], [13.79, 4.69, 0.97], [8.12, 5.91, 12.65], [1.14, 11.46, 9.33], [1.48, 1.18, 0.75], [11.68, 2.0, 2.33], [4.68, 1.91, 3.49], [8.05, 13.49, 12.39], [5.4, 6.02, 10.99], [7.36, 14.44, 8.75], [14.5, 9.67, 12.91], [12.05, 7.44, 13.96], [7.06, 10.35, 4.47], [10.26, 5.25, 14.62], [3.73, 8.61, 2.43], [4.35, 11.54, 7.51], [7.46, 13.91, 5.99], [11.18, 0.74, 9.93], [2.88, 4.16, 8.13], [0.43, 1.21, 8.55], [5.24, 0.26, 0.26], [1.28, 6.73, 5.82], [11.37, 14.41, 14.39], [2.02, 7.95, 9.45], [13.31, 8.64, 8.78], [10.04, 10.08, 1.34], [5.13, 6.33, 5.25], [6.61, 2.89, 7.46], [10.79, 11.32, 5.45], [2.49, 5.35, 2.33], [7.6, 7.28, 1.75], [12.19, 7.35, 5.52], [0.35, 10.42, 5.37], [2.28, 11.7, 14.58], [6.15, 2.24, 11.35], [7.82, 3.57, 3.31], [10.45, 8.8, 12.2]]}}, "density": {"method": "The volume that VASP's r²SCAN+rVV10 gave after the learned potential's quench.", "known_error": "It was about 4% under the measured density in 32 chalcogenide glasses and films.", "g_per_cm3": 5.31}, "thermal_conductivity": {"method": "Calculated by the harmonic theory of Allen and Feldman, in r²SCAN+rVV10 without spin, by our plane-wave PAW DFT code. That relaxed the cell's atoms again at its volume, to 0.003 eV/Å, and found its force constants by perturbation theory, at 300 eV and Γ. They were interpolated to 4×4×4 wavevectors. The long-ranged forces of the Born charges are left out in this cell, where the filled and empty levels at that k-point, which may be a defect's, lie within 0.5 eV, and the levels there are smeared by 0.05 eV. A mode's diffusivity sums its couplings to the others by the heat flux, and we gave that sum's delta function a Gaussian's standard deviation of 0.31 meV, which is four spacings of the lower half of the modes. The modes have Bose–Einstein statistics, and the structure is frozen at every temperature. Anharmonicity, the long free paths of sound waves, any electrons' heat and a film's interfaces are left out.", "known_error": "It usually reads low, and it failed its check on changes. For about 35 chalcogenide glasses and films at room temperature, it gave a median of about 0.75 of the measured value, and 0.6 to 1.15 for eight in ten. Most bulk selenides read about 0.7, as did Ge₂Sb₂Te₅, the best-measured film, while one laboratory's films and two Te-rich glasses mostly read high. It followed the changes among bulk Ge–Ga–Se glasses, but among like tellurides it did worse than assuming none. Other temperatures are unchecked, and many such glasses soften or crystallise below 600 K.", "at_300_k_w_per_m_k": 0.134, "along_x_y_and_z_at_300_k_w_per_m_k": [0.15, 0.147, 0.104], "by_temperature_w_per_m_k": {"100 K": 0.126, "150 K": 0.13, "200 K": 0.132, "250 K": 0.133, "300 K": 0.134, "400 K": 0.134, "500 K": 0.134, "600 K": 0.135}}, "run_times": ["r²SCAN+rVV10 relaxation, perturbation theory and Allen–Feldman sums in our DFT code (100 atoms): 2,939 s on 16 vCPUs (AMD EPYC)."]}